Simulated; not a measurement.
{"formula": "BS2F3", "space_group": "C2/c", "property": "Bader charges", "method": {"name": "r²SCAN+rVV10, with Bader's analysis of the density", "program": "our DFT code", "known_error": "In our tests on over 100 crystals, our DFT code's and VASP's mean charges of an element differed by 0.01 e in the median, and by about 0.3 e at most, in perchlorates, where our DFT code's match a calculation with all the electrons."}, "notes": ["A Bader charge is not an oxidation state: in a salt it's usually smaller, and in an alloy it also counts how the atoms share the space.", "Our own script averages the atoms' charges, and gives any maximum of the density on a bond between two like atoms of a non-metal or metalloid to those atoms.", "The remaining notes are on the crystal's structure and ground state.", "The gap of a halide in r²SCAN+rVV10 is typically 25 to 35% too narrow, by our tests."], "caution": "The crystal's structure or ground state is in some doubt; see the notes after the results.", "values": {"mean_charges_e": {"B": 2.51, "S": 0.02, "F": -0.85}, "mean_basin_volumes_Å3": {"B": 1.4, "S": 27.0, "F": 17.2}}, "structure": {"cell": {"a": 8.245, "b": 9.477, "c": 5.752, "beta": 104.52}, "sites": [["B", "4e", 0, 0.0995, 0.25], ["S", "8f", 0.0636, 0.4195, 0.9196], ["F", "4e", 0, 0.9595, 0.25], ["F", "8f", 0.1411, 0.1671, 0.332]], "relaxed_in": "r²SCAN+rVV10", "starting_structure": "a calculated one from the Alexandria database"}, "ground_state": {"method": "r²SCAN+rVV10", "program": "our DFT code", "energy_above_hull_meV_per_atom": 57, "magnetic_order": "none"}, "notes_on_the_results": {"notes": ["The remaining notes are on the crystal's structure and ground state.", "The crystal's relaxation moved far from the starting structure."]}, "run_times": {"this_property": ["Our DFT code, r²SCAN+rVV10 single point with Bader charges (12 atoms, 200 k-points): 9 s on 16 vCPUs (AMD EPYC)."]}}